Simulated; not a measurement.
{"series": "BHBr2* → BHBr* + Br*, on the clean faces of conductors", "what_changes": "the face", "about": "These values are gathered from the members' own records, and the series may have further members that aren't given here. A pair of members is compared in the methods that have both. The methods disagree on it if two put it in opposite orders, each by more than any stated margin, and it's otherwise too close to tell if one is within that margin. Signs are counted likewise. A percentage is null where the mean size is within the margin. Agreement between methods doesn't show that they're right.", "quantities": [{"quantity": "the reaction's energy, in eV", "methods_and_checks": ["Plane-wave PAW DFT. rev-vdW-DF2 made the structures and vibrations, from starts that learned potentials proposed, and r²SCAN+rVV10, optB88-vdW and RPBE are single points on those structures. optB88-vdW is close kin to rev-vdW-DF2, so their agreement shows little, and RPBE has no dispersion, so it binds large fragments too weakly. A star marks what is adsorbed. Each fragment is alone in its cell on a clean face, where a film that grows is crowded and rough. Energies are electronic, with no zero-point energy unless they say so. Against 9 binding energies of H, O and small molecules on Ru, Rh and Ir, derived from measurements, the mean absolute error was 0.33 eV (29% of the mean size) in rev-vdW-DF2, 0.49 (43%) in r²SCAN+rVV10, 0.33 (29%) in optB88-vdW and 0.29 (25%) in RPBE. In rev-vdW-DF2, all of them were too strong. RPBE's error is mostly that of NH₃ and two alkanes, which it binds too weakly or not at all. In rev-vdW-DF2, 7 differences between them of over 0.2 eV (0.61 on average) were 25% off, and 100% had the right sign. So rev-vdW-DF2 missed our pass mark (0.2 eV and 25%, with differences under 50% off and 85% right in sign). Trends between faces are barely tested. No measured case had a halogen, a precursor or a large ligand, or was on Mo or a compound."], "members": [{"member": "Mo(110)", "rev-vdW-DF2": -1.13, "r²SCAN+rVV10": -1.25, "optB88-vdW": -1.12, "RPBE": -1.11}, {"member": "Mo(321)", "rev-vdW-DF2": -1.12, "r²SCAN+rVV10": -1.19, "optB88-vdW": -1.12, "RPBE": -1.05}, {"member": "W(110)", "rev-vdW-DF2": -1.08, "r²SCAN+rVV10": -1.25, "optB88-vdW": -1.05, "RPBE": -1.08}], "agreement": {"margin": 0.05, "all methods but RPBE": {"on_each_member's_sign": {"agree": 3, "disagree": 0}, "on_each_pair's_order": {"agree": 0, "disagree": 1, "too_close_to_tell": 2}}, "all methods": {"on_each_member's_sign": {"agree": 3, "disagree": 0}, "on_each_pair's_order": {"agree": 0, "disagree": 1, "too_close_to_tell": 2}}, "r²SCAN+rVV10 against rev-vdW-DF2": {"on_each_member's_sign": {"agree": 3, "disagree": 0}, "on_each_pair's_order": {"agree": 0, "disagree": 0, "too_close_to_tell": 3}, "mean_difference": -0.12, "mean_absolute_difference_as_percent_of_the_mean_size": 10.8, "mean_absolute_difference_in_changes_between_members_as_percent_of_their_mean_size": null}, "optB88-vdW against rev-vdW-DF2": {"on_each_member's_sign": {"agree": 3, "disagree": 0}, "on_each_pair's_order": {"agree": 0, "disagree": 0, "too_close_to_tell": 3}, "mean_difference": 0.0133, "mean_absolute_difference_as_percent_of_the_mean_size": 1.2, "mean_absolute_difference_in_changes_between_members_as_percent_of_their_mean_size": null}, "RPBE against rev-vdW-DF2": {"on_each_member's_sign": {"agree": 3, "disagree": 0}, "on_each_pair's_order": {"agree": 0, "disagree": 0, "too_close_to_tell": 3}, "mean_difference": 0.03, "mean_absolute_difference_as_percent_of_the_mean_size": 2.7, "mean_absolute_difference_in_changes_between_members_as_percent_of_their_mean_size": null}}}, {"quantity": "the barrier, as the rise from the reactants to the highest of them, the top and the products, in eV", "methods_and_checks": ["Plane-wave PAW DFT. rev-vdW-DF2 made the structures and vibrations, from starts that learned potentials proposed, and r²SCAN+rVV10, optB88-vdW and RPBE are single points on those structures. optB88-vdW is close kin to rev-vdW-DF2, so their agreement shows little, and RPBE has no dispersion, so it binds large fragments too weakly. A star marks what is adsorbed. Each fragment is alone in its cell on a clean face, where a film that grows is crowded and rough. Energies are electronic, with no zero-point energy unless they say so. Against 15 barriers of small molecules on Ru, Rh, Ir and NiAl, derived from measurements (three are those of functionals that match molecular beams, one of them RPBE), the mean absolute error was 0.41 eV (46% of the mean size) in rev-vdW-DF2, 0.50 (55%) in r²SCAN+rVV10, 0.35 (39%) in optB88-vdW and 0.16 (18%) in RPBE. On average rev-vdW-DF2 put the 7 from the gas 0.56 eV (77%) too low, the 5 splittings on the surface 0.29 eV (31%) too low and the 3 recombinations 0.28 eV (22%) too high. In rev-vdW-DF2, 29 differences between them of over 0.2 eV (0.87 on average) were 58% off, and 86% had the right sign. So rev-vdW-DF2 missed our pass mark (0.2 eV and 25%, with differences under 50% off and 85% right in sign). RPBE met it. Trends between faces are barely tested. No measured case had a halogen, a precursor or a large ligand, or was on Mo or a silicide."], "members": [{"member": "Mo(110)", "note": "The saddle's mode hardly changes the reacting B–Br distance, so it's mainly another motion, such as a turn, a slide or an approach to the slab.", "rev-vdW-DF2": 0.01, "r²SCAN+rVV10": 0.01, "optB88-vdW": 0.02, "RPBE": 0.03}, {"member": "Mo(111)", "note": "Further bonds part past its top.", "rev-vdW-DF2": 0.05, "r²SCAN+rVV10": 0.05, "optB88-vdW": 0.06, "RPBE": 0.08}, {"member": "Mo(321)", "rev-vdW-DF2": 0.01, "r²SCAN+rVV10": 0.02, "optB88-vdW": 0.01, "RPBE": 0.03}, {"member": "W(110)", "rev-vdW-DF2": 0.05, "r²SCAN+rVV10": 0.05, "optB88-vdW": 0.06, "RPBE": 0.08}], "agreement": {"margin": 0.05, "all methods but RPBE": {"on_each_member's_sign": {"agree": 0, "disagree": 0, "too_close_to_tell": 4}, "on_each_pair's_order": {"agree": 0, "disagree": 0, "too_close_to_tell": 6}}, "all methods": {"on_each_member's_sign": {"agree": 0, "disagree": 0, "too_close_to_tell": 4}, "on_each_pair's_order": {"agree": 0, "disagree": 0, "too_close_to_tell": 6}}, "r²SCAN+rVV10 against rev-vdW-DF2": {"on_each_member's_sign": {"agree": 0, "disagree": 0, "too_close_to_tell": 4}, "on_each_pair's_order": {"agree": 0, "disagree": 0, "too_close_to_tell": 6}, "mean_difference": 0.0025, "mean_absolute_difference_as_percent_of_the_mean_size": null, "mean_absolute_difference_in_changes_between_members_as_percent_of_their_mean_size": null}, "optB88-vdW against rev-vdW-DF2": {"on_each_member's_sign": {"agree": 0, "disagree": 0, "too_close_to_tell": 4}, "on_each_pair's_order": {"agree": 0, "disagree": 0, "too_close_to_tell": 6}, "mean_difference": 0.0075, "mean_absolute_difference_as_percent_of_the_mean_size": null, "mean_absolute_difference_in_changes_between_members_as_percent_of_their_mean_size": null}, "RPBE against rev-vdW-DF2": {"on_each_member's_sign": {"agree": 0, "disagree": 0, "too_close_to_tell": 4}, "on_each_pair's_order": {"agree": 0, "disagree": 0, "too_close_to_tell": 6}, "mean_difference": 0.025, "mean_absolute_difference_as_percent_of_the_mean_size": null, "mean_absolute_difference_in_changes_between_members_as_percent_of_their_mean_size": null}}}]}